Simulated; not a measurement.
{"formula": "SrSb2O4", "space_group": "C2/m", "property": "electronic permittivity and Born charges", "method": {"name": "HSE06 perturbation theory, with the ions held, on the structure from r²SCAN+rVV10", "program": "dft", "known_error": "In our tests of HSE06 on 19 crystals without moments, the electronic permittivity was typically 2% from the measured one, and at worst 35% too low."}, "notes": ["The indices and the reflectance, at normal incidence, hold well below the gap and above the vibrations, and the polarisability is by Clausius and Mossotti's relation. A single permittivity is a mean over directions, and the single index and the reflectance follow from the mean electronic permittivity. The principal indices are listed lowest first, and the birefringence is their spread.", "Tensors have x along a and y in the plane of a and b, and a Born tensor is that of the atom at its site's listed position, with a row for each direction of the field. An element's sites are numbered in the structure's order.", "The structure's stability wasn't tested in HSE06.", "The values leave out spin–orbit coupling.", "The remaining notes are on the crystal's structure and ground state.", "The gap in r²SCAN+rVV10 is typically 20 to 30% too narrow, by our tests."], "caution": "The crystal's structure or ground state is in some doubt; see the notes after the results.", "values": {"electronic_permittivity": 3.88, "refractive_index": 1.97, "principal_refractive_indices": [1.883, 1.921, 2.098], "birefringence": 0.214, "reflectance_below_the_gap": 0.107, "electronic_polarisability_Å3_per_formula_unit": 14.7, "electronic_permittivity_tensor": [[3.55, 0, 0.03], [0, 4.4, 0], [0.03, 0, 3.69]], "born_charges_e": [{"site": "Sr", "mean": 2.55, "tensor": [[2.71, 0, 0.2], [0, 2.5, 0], [0.11, 0, 2.43]]}, {"site": "Sb1", "mean": 3.19, "tensor": [[2.44, 0, -0.01], [0, 4.65, 0], [-0.05, 0, 2.48]]}, {"site": "Sb2", "mean": 3.24, "tensor": [[2.4, 0, 0.11], [0, 4.59, 0], [0.16, 0, 2.74]]}, {"site": "O1", "mean": -2.51, "tensor": [[-1.19, 0, 0.37], [0, -4.23, 0], [0.13, 0, -2.12]]}, {"site": "O2", "mean": -1.92, "tensor": [[-2.83, 0, -0.27], [0, -1.57, 0], [0.35, 0, -1.36]]}, {"site": "O3", "mean": -2.02, "tensor": [[-2.63, 0, -0.37], [0, -1.61, 0], [-0.93, 0, -1.84]]}, {"site": "O4", "mean": -2.53, "tensor": [[-0.92, 0, -0.02], [0, -4.34, 0], [0.23, 0, -2.32]]}]}, "structure": {"cell": {"a": 19.33, "b": 4.161, "c": 6.302, "beta": 97.08}, "sites": [["Sr", "4i", 0.2437, 0, 0.2526], ["Sb", "4i", 0.0947, 0, 0.8582], ["Sb", "4i", 0.413, 0, 0.7183], ["O", "4i", 0.0986, 0, 0.1835], ["O", "4i", 0.1937, 0, 0.8608], ["O", "4i", 0.3163, 0, 0.605], ["O", "4i", 0.4044, 0, 0.0376]], "relaxed_in": "r²SCAN+rVV10", "starting_structure": "a guess, made by putting other elements into another crystal's structure, and relaxing or resizing it with learned potentials"}, "ground_state": {"method": "r²SCAN+rVV10", "program": "dft", "energy_above_hull_meV_per_atom": 6, "magnetic_order": "none"}, "notes_on_the_results": {"notes": ["Light that passes straight through the layers has indices of 1.917 and 2.098, which differ by 0.180.", "The remaining notes are on the crystal's structure and ground state.", "Learned potentials relaxed some other structures of this formula and put them higher, and DFT didn't calculate them, so one may still be lower."]}, "run_times": {"this_property": ["HSE06 single point (14 atoms, 15 k-points): 17 s on 16 vCPUs (Intel Xeon).", "HSE06 DFPT permittivity and Born charges with their ground state (14 atoms, 15 k-points, further k-points of its own for the field's response): 1.9 min on 16 vCPUs (Intel Xeon).", "Together these used 36 vCPU-minutes."]}}